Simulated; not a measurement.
{"formula": "KCuCrF6", "space_group": "P2_1/c", "property": "refractive index and optical absorption", "method": {"name": "r²SCAN+U by independent particles, moved to HSE06's gap, without excitons, local fields, phonons or spin–orbit coupling", "program": "dft", "known_error": "We have no test on magnets, and in our tests on 54 other crystals with direct gaps over 1.2 eV, it missed the refractive index measured below the gap by 3% on average."}, "notes": ["The onsets share the error of HSE06's gap. In our tests on 44 magnetic insulators of 3d metals, HSE06 missed the measured gap, mostly an edge of absorption, by 0.7 eV on average, and was usually too wide.", "The remaining notes are on the crystal's structure and ground state.", "r²SCAN+U can choose the wrong magnetic order, or give one to a crystal that really has none."], "caution": "Some of these results are doubtful; see the notes after them.", "structure": {"cell": {"a": 7.285, "b": 9.916, "c": 6.717, "beta": 93.4}, "sites": [["K", "4e", 0.2424, 0.1139, 0.4987], ["Cu", "4e", 0.2525, 0.7349, 0.8227], ["Cr", "2a", 0, 0, 0], ["Cr", "2b", 0.5, 0, 0], ["F", "4e", 0.0254, 0.1683, 0.1312], ["F", "4e", 0.0745, 0.5869, 0.7448], ["F", "4e", 0.2456, 0.0188, 0.9127], ["F", "4e", 0.2442, 0.6676, 0.083], ["F", "4e", 0.4432, 0.5583, 0.7572], ["F", "4e", 0.4916, 0.6816, 0.4047]], "relaxed_in": "r²SCAN+U (U = 1 eV on Cr)", "starting_structure": "a measured one from the Crystallography Open Database"}, "values": {"refractive_index_at_long_wavelengths": 1.5, "electronic_permittivity": 2.26, "refractive_index_at_589_nm": 1.52, "refractive_index_at_589_nm_by_polarisation": {"at 9° from a": 1.49, "along b": 1.52, "nearly perpendicular to the ab plane": 1.54}, "birefringence_at_long_wavelengths": 0.05, "birefringence_at_589_nm": 0.056, "abbe_number": 48, "onset_of_direct_absorption_at_1_per_μm_eV": 4.11, "onset_above_band_gap_eV": 0.0, "onset_of_direct_absorption_at_10_per_μm_eV": 4.73, "direct_absorption_at_589_nm_per_μm": 0, "efficiency_of_an_ideal_solar_cell_0.5_μm_thick_by_direct_absorption_percent": 0.0}, "ground_state": {"method": "r²SCAN+U", "program": "dft", "energy_above_hull_meV_per_atom": 0, "magnetic_order": "antiferromagnetic"}, "notes_on_the_results": {"notes": ["Every transition is moved up by 2.79 eV, which makes the least direct gap 4.11 eV, as in HSE06. That is also its band gap.", "The transition across r²SCAN+U's least direct gap is forbidden or nearly so: its Kane energy 2|p|²/m is under 0.01 eV. No transition at that point up to 3.0 eV higher has a mean Kane energy of 1 eV.", "The polarisations' onsets lie close together: their spread, from where one reaches 1 per μm to where all do, is 0.01 eV.", "Up to 11 eV, the mean ε₂, smoothed by 0.1 eV, has peaks of 0.43 at 5.4 eV and 1.6 at 10.4 eV.", "The shift exceeds the gap that it corrects, so the strength of the absorption near the edge is uncertain. Where that absorption is strong, the index is uncertain too, even at long wavelengths. In a magnet one shift for all transitions is crude, and those within an ion's own shell, which colour many such crystals, are missing. Its magnetic order, with its orbitals, has less symmetry than the given structure, and so adds to any difference between polarisations. Domains, or warmth, would average that part out.", "The remaining notes are on the crystal's structure and ground state.", "In its magnetic order, a distortion shifts atoms by up to 0.02 Å, which is averaged out in the structure that is given.", "The crystal has moments on Cu, which has no U, and in our tests on such compounds the gap in r²SCAN+U was typically a third of HSE06's."]}, "run_times": {"this_property": ["HSE06 single point with band energies (72 atoms, 4 k-points, bands at 1 k-point, spin-polarised): 80 s on 32 vCPUs (AMD EPYC).", "r²SCAN+U single point with independent-particle optics (72 atoms, 48 k-points, 585 bands, k·p interpolation between the k-points, spin-polarised): 11 min on 16 vCPUs (AMD EPYC).", "r²SCAN+U single point with independent-particle optics (72 atoms, 48 k-points, 1 k-point for the optics, 131 empty bands, spin-polarised): 20 min on 16 vCPUs (AMD EPYC).", "Together these used 8.9 vCPU-hours."]}}